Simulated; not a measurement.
{"material": "amorphous SiO₂/largely crystalline HfO₂ with an oxide layer of 75% Tb and 25% P", "family": "dipole layers between amorphous silica and largely crystalline hafnia", "design": {"dopant": "Tb", "codopant": "P", "share": 25}, "added_cations_1e14_per_cm2": {"P": 1.81, "Tb": 5.44}, "method": "Learned potentials made this structure. NEP89 quenched the two films, and PET-MAD relaxed them, and then, with every mass set to 25 u, melted the middle of the stack at 5000 K, held it at 3200 K for 4.5 ps, cooled it to 1400 K in 9 ps and then to 100 K, and relaxed it. r²SCAN in our DFT code at 500 eV (PAW, Γ point, dipole correction) then relaxed it for up to 12 steps, towards 0.12 eV/Å. Atoms tagged 0 stayed where the potentials put them, and those tagged 2 moved as one body. The undoped stacks' and crystalline oxides' values were calculated beforehand in our DFT code, with the same PAW files. A threshold shift is the vacuum step of a blank, which is the same stack with a layer of HfO₂, less this stack's. The learned potential is poor for open 4f shells, so it melted Y in place of Tb, and only the DFT relaxation tells the two apart. There Tb is trivalent, with its 4f electrons held in the core, so their levels are left out of the gap. In trials with P alone, no chain of bonds joined the silica to the hafnia in 3 of 16 cells. The shift of such a cell is that of two separate faces with the oxide between them, and not of a bonded gate stack.", "check_against_measurements": "This method missed its check: for six elements, differences between mean shifts were 0.32 V off, where 0.25 was allowed and predicting no change gives 0.44. That supports a large change's direction, and not its size. The other quantities are unchecked. No measured shift was compared for P. No measured shift was compared for Tb.", "limits": "There is no silicon channel, gate metal or fixed charge, and the layer was put at the interface by hand. The potentials have no explicit long-range electrostatics. PET-MAD's energies favour large dipoles more than r²SCAN's do, so it probably exaggerates differences between layers. The slab's free faces can set its gap. The melt's height is fixed by an assumed volume for each oxide, which the added thickness mostly repeats.", "note": "This is one small glass. Its step scatters from glass to glass by 0.6 to 1.2 V, depending on the layer, so only the mean of many is a prediction. A state's shares are as our DFT code divides it among the atoms, and another division would give other shares.", "caution": "Some of these results are doubtful; see the notes after them.", "zero_of_the_shifts": "The blank only adds HfO₂ to HfO₂, which should shift nothing, yet its vacuum step lies 0.26 ± 0.05 V from that of the stack with no layer, for an unknown cause. So the zero of these shifts is unsure by about that much, and those from the blank were mostly more negative than the measured ones.", "threshold_shift_of_all_cells_V": {"mean": -0.314, "standard_error": 0.079, "cells": 126, "mean_from_the_stack_with_no_layer": -0.048}, "r2SCAN": {"vacuum_step_hafnia_less_silica_eV": -0.389, "slab_gap_eV": 4.3, "highest_filled_state_shares": {"Si": 0.0, "O": 0.95, "Hf": 0.03, "Tb": 0.02, "P": 0.0}, "lowest_empty_state_shares": {"Si": 0.08, "O": 0.57, "Hf": 0.06, "Tb": 0.29, "P": 0.0}, "threshold_shift_V": -1.703, "largest_force_left_eV_per_angstrom": 0.119, "dopants": {"P": {"effective_coordination_number": 3.97, "oxygen_bond_angstrom": 1.537, "share_of_its_oxygens_on_Si": 0.12, "share_of_its_oxygens_on_Hf": 0.38}, "Tb": {"effective_coordination_number": 5.19, "oxygen_bond_angstrom": 2.258, "share_of_its_oxygens_on_Si": 0.32, "share_of_its_oxygens_on_Hf": 0.56}}, "Si_O_Si_bridges": 44, "oxygens_on_one_Si": 8, "O_O_bonds": 0}, "structure_from_the_learned_potentials": {"cell_angstrom": [10.5, 10.5, 29.0], "elements": "Si O Si Si Si O O O O Si O O Si O O O O O Si O O Si O O Si Si O Si O Si O O O O Si O O Si O Si O O O Si Si O Si Si Si O Si O O O Si O O O O O O O O Si O O O O O Si O O O Hf Hf Hf Hf Hf Hf O Hf O Hf O O O O O Hf Hf O O O O Hf O O O Hf O O O O O Hf O O O O Hf Hf Hf Hf O O O O O O O O Hf O Hf O O O Hf O O O O Hf O O O O Hf O Hf O O Hf O O Tb O O Tb O O O O P O Tb O O Tb O O Tb O Tb O P", "tags": "1111011000111011111000110010011000100100011110010011110001100100001101111212212111112121222112222111121212112122121122111121122111221122222212221111111111111111111111", "positions_angstrom": [[1.262, 8.807, 11.649], [0.246, 10.033, 11.444], [5.625, 8.981, 11.031], [2.299, 7.307, 9.285], [8.864, 7.868, 6.193], [0.059, 2.119, 11.616], [1.559, 6.067, 10.016], [5.533, 2.681, 6.531], [7.373, 4.471, 5.891], [2.384, 2.802, 8.746], [4.527, 1.267, 14.088], [9.247, 4.002, 10.137], [5.383, 3.597, 10.901], [10.433, 10.126, 8.422], [4.868, 10.295, 10.434], [8.996, 1.042, 9.777], [8.788, 8.029, 10.429], [3.178, 1.618, 9.567], [7.787, 7.555, 9.277], [9.747, 3.645, 5.242], [7.304, 3.575, 8.335], [9.928, 2.061, 5.622], [4.571, 8.108, 11.872], [2.322, 8.97, 12.866], [4.35, 5.27, 8.651], [6.373, 3.944, 7.041], [2.215, 8.538, 10.358], [0.784, 9.171, 7.41], [3.167, 4.187, 8.532], [1.378, 6.021, 11.623], [0.765, 4.56, 11.871], [6.188, 0.344, 5.512], [8.029, 0.079, 7.357], [1.421, 7.861, 8.095], [0.121, 3.519, 10.795], [2.064, 2.247, 7.283], [4.922, 0.519, 7.865], [7.606, 10.296, 13.277], [10.311, 8.581, 6.272], [8.949, 4.845, 6.024], [3.718, 6.763, 8.73], [2.73, 6.331, 12.419], [0.43, 7.371, 12.009], [8.461, 4.597, 8.867], [4.713, 1.04, 9.41], [1.906, 10.106, 6.726], [2.13, 1.106, 6.15], [9.705, 0.788, 11.234], [5.07, 1.144, 6.364], [5.334, 5.141, 7.382], [5.605, 1.353, 15.234], [6.704, 9.46, 12.19], [5.642, 2.258, 9.955], [7.702, 5.928, 9.344], [7.746, 10.481, 5.752], [3.649, 1.097, 5.566], [9.071, 6.394, 5.518], [5.164, 4.921, 9.991], [6.762, 3.903, 11.759], [9.815, 1.931, 7.251], [0.899, 1.515, 5.151], [7.022, 0.794, 14.453], [9.45, 4.824, 7.58], [9.256, 0.728, 8.19], [8.181, 7.773, 7.678], [7.981, 8.925, 5.312], [4.119, 3.352, 11.818], [8.575, 0.684, 12.359], [8.751, 1.072, 5.034], [3.458, 7.72, 12.993], [6.336, 8.209, 9.781], [1.074, 3.162, 9.56], [10.164, 8.758, 18.039], [7.018, 9.031, 23.536], [10.195, 4.911, 16.543], [8.768, 6.447, 22.437], [5.266, 1.195, 22.435], [3.385, 4.887, 19.796], [5.266, 6.445, 22.438], [0.194, 3.586, 18.198], [7.137, 4.81, 19.889], [6.615, 6.335, 12.62], [8.86, 2.313, 18.597], [1.734, 6.181, 20.242], [1.765, 10.326, 23.906], [8.748, 0.959, 20.322], [0.021, 5.038, 21.958], [1.736, 0.926, 20.298], [0.018, 9.034, 23.537], [1.766, 6.445, 22.442], [0.014, 10.288, 21.953], [8.612, 5.873, 15.846], [3.435, 0.794, 18.303], [3.515, 10.283, 21.951], [0.018, 3.782, 23.539], [7.018, 2.308, 22.147], [1.765, 2.632, 23.962], [5.26, 5.819, 20.163], [7.021, 4.696, 16.2], [8.321, 9.13, 14.148], [8.762, 6.205, 20.364], [8.768, 7.883, 23.964], [1.322, 6.068, 16.199], [5.266, 10.324, 23.908], [7.014, 10.045, 19.852], [0.018, 7.564, 22.147], [10.244, 6.093, 18.314], [7.44, 0.782, 18.133], [8.765, 10.324, 23.912], [3.505, 9.848, 19.701], [8.768, 1.196, 22.437], [3.518, 9.031, 23.535], [8.738, 7.464, 18.697], [1.767, 7.885, 23.966], [3.528, 8.564, 18.118], [5.372, 8.854, 19.924], [7.019, 10.281, 21.951], [3.516, 7.558, 22.15], [1.659, 8.947, 19.867], [8.702, 8.889, 20.131], [5.75, 2.712, 16.159], [5.261, 1.832, 18.185], [0.017, 2.316, 22.144], [1.872, 2.181, 18.663], [5.39, 5.808, 16.402], [7.018, 7.558, 22.148], [8.764, 5.074, 23.909], [0.093, 4.825, 19.89], [5.4, 0.941, 20.101], [7.291, 5.922, 18.246], [5.267, 2.632, 23.961], [3.513, 5.031, 21.955], [10.483, 10.081, 19.77], [6.62, 3.198, 18.886], [7.015, 5.032, 21.953], [3.516, 2.309, 22.148], [5.265, 5.073, 23.911], [3.516, 3.78, 23.539], [8.769, 2.632, 23.964], [1.764, 1.197, 22.433], [1.764, 3.631, 20.121], [5.267, 7.883, 23.962], [7.017, 3.78, 23.537], [1.767, 5.075, 23.918], [7.168, 8.571, 17.91], [3.361, 5.576, 15.605], [2.685, 3.638, 14.458], [3.834, 7.371, 14.478], [7.643, 9.964, 16.393], [0.011, 1.06, 18.346], [8.738, 5.205, 12.722], [6.835, 4.333, 14.192], [1.465, 1.482, 14.386], [7.233, 4.948, 12.844], [0.276, 3.527, 15.199], [5.235, 7.223, 18.217], [2.125, 2.554, 16.618], [5.571, 0.258, 16.453], [1.65, 7.456, 18.169], [8.884, 3.68, 20.077], [3.871, 3.225, 18.746], [8.55, 7.429, 12.49], [8.473, 3.451, 16.946], [3.01, 1.942, 12.882], [3.319, 5.891, 18.082], [1.601, 2.758, 15.201]]}, "structure_after_r2SCAN": {"cell_angstrom": [10.5, 10.5, 29.0], "elements": "Si O Si Si Si O O O O Si O O Si O O O O O Si O O Si O O Si Si O Si O Si O O O O Si O O Si O Si O O O Si Si O Si Si Si O Si O O O Si O O O O O O O O Si O O O O O Si O O O Hf Hf Hf Hf Hf Hf O Hf O Hf O O O O O Hf Hf O O O O Hf O O O Hf O O O O O Hf O O O O Hf Hf Hf Hf O O O O O O O O Hf O Hf O O O Hf O O O O Hf O O O O Hf O Hf O O Hf O O Tb O O Tb O O O O P O Tb O O Tb O O Tb O Tb O P", "tags": "1111011000111011111000110010011000100100011110010011110001100100001101111212212111112121222112222111121212112122121122111121122111221122222212221111111111111111111111", "positions_angstrom": [[1.286, 8.757, 11.649], [0.333, 10.019, 11.388], [5.58, 8.917, 10.96], [2.297, 7.29, 9.274], [8.864, 7.868, 6.193], [0.068, 2.086, 11.58], [1.546, 6.043, 9.973], [5.533, 2.681, 6.531], [7.373, 4.471, 5.891], [2.384, 2.802, 8.746], [4.527, 0.917, 13.716], [9.257, 3.989, 10.113], [5.376, 3.546, 10.857], [10.433, 10.126, 8.422], [4.783, 10.241, 10.411], [8.999, 1.031, 9.77], [8.758, 8.027, 10.409], [3.145, 1.594, 9.583], [7.767, 7.547, 9.256], [9.747, 3.645, 5.242], [7.304, 3.575, 8.335], [9.928, 2.061, 5.622], [4.586, 8.016, 11.839], [2.351, 8.869, 12.858], [4.35, 5.27, 8.651], [6.373, 3.944, 7.041], [2.242, 8.501, 10.357], [0.784, 9.171, 7.41], [3.167, 4.187, 8.532], [1.383, 5.977, 11.58], [0.763, 4.533, 11.841], [6.188, 0.344, 5.512], [8.029, 0.079, 7.357], [1.421, 7.861, 8.095], [0.114, 3.49, 10.783], [2.064, 2.247, 7.283], [4.922, 0.519, 7.865], [7.628, 10.152, 13.134], [10.311, 8.581, 6.272], [8.949, 4.845, 6.024], [3.718, 6.763, 8.73], [2.741, 6.246, 12.372], [0.44, 7.324, 11.962], [8.461, 4.591, 8.866], [4.68, 1.001, 9.4], [1.906, 10.106, 6.726], [2.13, 1.106, 6.15], [9.75, 0.74, 11.205], [5.07, 1.144, 6.364], [5.334, 5.141, 7.382], [5.492, 1.014, 14.961], [6.712, 9.399, 12.029], [5.613, 2.218, 9.888], [7.708, 5.923, 9.346], [7.746, 10.481, 5.752], [3.649, 1.097, 5.566], [9.071, 6.394, 5.518], [5.163, 4.896, 9.978], [6.822, 3.773, 11.592], [9.815, 1.931, 7.251], [0.899, 1.515, 5.151], [6.988, 0.562, 14.316], [9.45, 4.824, 7.58], [9.256, 0.728, 8.19], [8.181, 7.773, 7.678], [7.981, 8.925, 5.312], [4.134, 3.319, 11.801], [8.632, 0.58, 12.321], [8.751, 1.072, 5.034], [3.481, 7.622, 12.977], [6.287, 8.173, 9.69], [1.065, 3.15, 9.54], [10.013, 8.233, 17.736], [6.887, 8.467, 23.221], [10.091, 4.404, 16.236], [8.637, 5.883, 22.122], [5.135, 0.631, 22.12], [3.244, 4.353, 19.477], [5.135, 5.88, 22.124], [0.102, 3.059, 17.868], [7.014, 4.264, 19.599], [6.623, 6.133, 12.581], [8.745, 1.78, 18.269], [1.606, 5.638, 19.918], [1.634, 9.762, 23.591], [8.615, 0.411, 19.999], [-0.11, 4.474, 21.643], [1.603, 0.378, 19.977], [-0.114, 8.469, 23.222], [1.635, 5.881, 22.127], [-0.117, 9.723, 21.638], [8.503, 5.457, 15.682], [3.306, 0.266, 18.012], [3.384, 9.718, 21.636], [-0.114, 3.217, 23.224], [6.887, 1.744, 21.832], [1.634, 2.068, 23.648], [5.124, 5.27, 19.857], [6.904, 4.258, 16.054], [8.313, 8.925, 13.956], [8.633, 5.657, 20.043], [8.637, 7.318, 23.649], [1.19, 5.579, 15.856], [5.135, 9.759, 23.593], [6.877, 9.5, 19.551], [-0.113, 7.0, 21.832], [10.123, 5.552, 18.011], [7.299, 0.266, 17.828], [8.634, 9.76, 23.597], [3.348, 9.325, 19.414], [8.637, 0.632, 22.122], [3.386, 8.467, 23.22], [8.608, 6.923, 18.377], [1.636, 7.321, 23.651], [3.39, 8.063, 17.831], [5.219, 8.342, 19.666], [6.888, 9.717, 21.636], [3.385, 6.993, 21.835], [1.506, 8.406, 19.573], [8.565, 8.333, 19.827], [5.57, 2.343, 15.905], [5.108, 1.324, 17.893], [-0.114, 1.751, 21.829], [1.74, 1.64, 18.341], [5.282, 5.391, 16.115], [6.887, 6.994, 21.833], [8.633, 4.509, 23.594], [-0.024, 4.278, 19.577], [5.286, 0.428, 19.791], [7.148, 5.385, 17.96], [5.136, 2.067, 23.646], [3.382, 4.466, 21.64], [10.337, 9.536, 19.462], [6.49, 2.7, 18.543], [6.884, 4.468, 21.638], [3.385, 1.744, 21.833], [5.134, 4.509, 23.596], [3.385, 3.216, 23.224], [8.638, 2.068, 23.65], [1.633, 0.633, 22.118], [1.637, 3.083, 19.809], [5.136, 7.318, 23.647], [6.886, 3.215, 23.222], [1.636, 4.51, 23.603], [7.001, 8.05, 17.664], [3.276, 5.183, 15.284], [2.588, 3.205, 14.198], [3.837, 7.196, 14.443], [7.413, 9.446, 16.117], [-0.117, 0.526, 18.036], [8.752, 5.006, 12.674], [6.794, 4.016, 14.016], [1.445, 1.05, 13.958], [7.25, 4.741, 12.761], [0.172, 2.992, 14.893], [5.085, 6.708, 17.969], [2.008, 1.951, 16.278], [5.375, -0.135, 16.127], [1.512, 6.939, 17.852], [8.763, 3.135, 19.738], [3.731, 2.707, 18.424], [8.551, 7.244, 12.43], [8.381, 2.943, 16.632], [3.007, 1.643, 12.518], [3.179, 5.356, 17.748], [1.513, 2.26, 14.875]]}, "notes_on_the_results": {"known_limit": "Where our DFT code holds a lanthanide's 4f shell in the core, it uses pslibrary's PAW files with an added f projector. That projector was set by agreement with VASP, so a repeat in VASP isn't wholly independent. "}, "run_times": ["melt and quench of 2 cells with the learned potential PET-MAD, 64 runs (166 atoms): 2,420 to 5,360 s each on 4 vCPUs (AMD EPYC, Intel Xeon).", "r²SCAN relaxation in our DFT code, 128 runs (166 atoms): 146 to 1,028 s each on 16 vCPUs (AMD EPYC, Intel Xeon).", "HSE06 single point in our DFT code, 4 runs (166 atoms): 544 to 955 s each on 16 vCPUs (AMD EPYC, Intel Xeon)."]}